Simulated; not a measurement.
{"formula": "BaFeSi", "space_group": "Cmcm", "property": "band gap", "method": {"name": "HSE06, without phonons or spin–orbit coupling", "program": "dft", "known_error": "In our tests HSE06 closed several narrow gaps, of up to 0.3 eV, and an optical one of 0.75 eV. A zero can also be false where the real crystal has a lower symmetry."}, "notes": ["The remaining notes are on the crystal's structure and ground state.", "r²SCAN puts the magnetic metals Cr, Fe and Co too low in energy beside many of their compounds, so one that has been made can seem unstable, most of all where that element is among its competing phases.", "r²SCAN+rVV10 can give a metal moments that are too large, or that the real one lacks, and can choose the wrong order."], "values": {"band_gap_eV": 0.0}, "structure": {"cell": {"a": 4.196, "b": 19.706, "c": 4.084}, "sites": [["Ba", "4c", 0, 0.1091, 0.25], ["Fe", "4c", 0, 0.7549, 0.25], ["Si", "4c", 0, 0.3054, 0.25]], "relaxed_in": "r²SCAN+rVV10", "starting_structure": "a calculated one from the Alexandria database"}, "ground_state": {"method": "r²SCAN+rVV10", "program": "dft", "energy_above_hull_meV_per_atom": 153, "band_gap_eV": 0.0, "magnetic_order": "antiferromagnetic"}, "run_times": {"this_property": ["HSE06 single point with band energies (12 atoms, 50 k-points, bands at 15 k-points, spin-polarised): 76 s on 16 vCPUs (AMD EPYC).", "HSE06 single point (12 atoms, 50 k-points, spin-polarised): 40 s on 16 vCPUs (AMD EPYC).", "Together these used 31 vCPU-minutes."]}}